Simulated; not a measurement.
{"property": "binding energies and charge levels of a defect pair", "host": "silicon", "formula": "Si", "space_group": "Fd-3m", "defect": "S on a site of Si next to an interstitial Si", "symbol": "S_Si–Si_i", "method": "The defects' values and the gaps are calculated by DFT, and not measured. The main ones are the hybrid HSE06's, with r²SCAN's beside them where those were obtained. The program is the DFT code, a plane-wave PAW code, at 420 eV, with one mean-value k-point in each supercell. In every functional the cell is held at r²SCAN's lattice, and the host's sites and the distances between them are r²SCAN's. At each charge r²SCAN relaxed many starts in the small cell (sites, bonds made or broken, spins and random moves), and the best of those in the main cell. HSE06 then relaxed the best few at the charges that might be stable, with further starts where a carrier might settle on one atom. In the main cell the lowest states' energies add r²SCAN's change from that k-point to a 2×2×2 mesh. Charged cells have Kumagai and Oba's correction (Phys. Rev. B 89, 195205), by our own code, with the static permittivity. Band edges are the perfect crystal's in the same functional, a hybrid's from a coarse mesh plus r²SCAN's change to a fine one, and they aren't shifted to the measured gap. As a check of the size, r²SCAN's lowest structures were relaxed again in the large cell. There is no spin–orbit coupling, dispersion term or vibrational energy. Each run's spin is collinear and fixed. Open shells with no net spin were tried only on dangling bonds in a covalent crystal, or where some moments had turned over by themselves. Holes on separate anions were mostly tried only with parallel spins, so their net spin is undecided.", "known_error": "Against 60 measured levels of pairs, most of them in Si and none a deep one in an oxide, this method's HSE06 missed by 0.09 eV on average and by at most 0.42, so close levels or spins may be in the wrong order, and 14 of the 60 came out metastable or at or beyond a band's edge. Against 18 measured binding energies HSE06 missed by 0.21 eV on average and by at most 0.74, nearly always binding too strongly. Other functionals' values weren't checked against measurements. Levels in wide-gap oxides and nitrides are probably less sure, since they move with the share of exact exchange. The large cell moved about 95% of r²SCAN's levels and bindings by 0.09 eV or less, though it tends to move a layered host's further. Searching 61 defects again, with three times the random moves, found a lower state in HSE06 for 5 of them, by 0.2 to 0.5 eV, and at 7 of 183 stable charges.", "definitions": "The two parts are nearest neighbours of their kinds of site, and an interstitial lies beside its partner or on an atom beside it. A binding energy is the separate parts' energy less the pair's, so it's positive where they attract. At a fixed charge the parts share it in the cheapest way that their counted states allow, which may leave a hole (h⁺) or an electron (e⁻) to the crystal. At a given Fermi level each has its own stable charge, and electrons come and go at that level. A neutral defect is the lowest of its neutral state and its charged ones with their carriers given to the crystal, at the band's edge or self-trapped. Each charge has the lowest sites, shape and spin that were found for it, so a level may join states on unlike sites. Levels are thermodynamic. Stable charges, structures and unlabelled values are HSE06's. A level at or just beyond an edge is of a localised state, and may lie inside the real gap, above all where HSE06's is too narrow. Another functional's values are for the same charges, from its own valence band, and may lie outside its own gap. They're left out where no such state was obtained in it, or its lowest isn't counted. A state isn't counted if a carrier has over 30% of its weight spread on the far half of the atoms, so shallow, hydrogen-like levels are missing, and such a donor or acceptor shows as charged across the gap. Nor is one in which the host breaks down at an extreme charge, by joining its anions with more holes than the parts bring or by further atoms leaving their sites, though most that have a milder charge's shape do count, as do most pairs with v_O at +2. Such states weren't searched in full. A state's energy is its cell's less the perfect cell's, with its electrons exchanged at the valence band's top and no reservoir for its atoms. Its nearest atoms are in Å from its middle. An atom's moment is the spin in its share of the cell, which can be a neighbour's dangling bond's. A small v is a vacancy.", "notes_with_values_in_HSE06_unless_they_name_another_method": ["Some of these results are doubtful; see the notes after them."], "band_gap_eV": {"HSE06": 1.14, "r2SCAN": 0.77}, "binding_energies": {"at_fixed_charge": [{"reaction": "S_Si(0) + Si_i(0) → S_Si–Si_i(0)", "binding_eV": {"HSE06": 4.21, "r2SCAN": 3.89, "r2SCAN_in_the_large_cell": 3.91}}], "by_fermi_level_in_HSE06": [{"fermi_level": "the valence band's top", "reaction": "S_Si(+2) + Si_i(+2) + 4 e⁻ → S_Si–Si_i(0)", "binding_eV": {"HSE06": 1.45}}, {"fermi_level": "mid-gap", "reaction": "S_Si(+1) + Si_i(+2) + 3 e⁻ → S_Si–Si_i(0)", "binding_eV": {"HSE06": 3.71}}, {"fermi_level": "the conduction band's bottom", "reaction": "S_Si(0) + Si_i(-1) → S_Si–Si_i(0) + e⁻", "binding_eV": {"HSE06": 4.16}}], "between_neutral_defects_in_HSE06": {"binding_eV": {"HSE06": 4.21}, "with_their_carriers_in_the_crystal": []}}, "stable_charges_in_HSE06": [0], "charge_transition_levels": [], "parts_alone": {"S_Si": {"stable_charges_in_HSE06": [2, 1, 0], "charge_transition_levels": [{"transition": "(+2/+1)", "above_valence_band_eV": {"HSE06": 0.54, "r2SCAN": 0.22, "r2SCAN_in_the_large_cell": 0.22}, "below_conduction_band_in_HSE06_eV": 0.61}, {"transition": "(+1/0)", "above_valence_band_eV": {"HSE06": 0.91, "r2SCAN": 0.58, "r2SCAN_in_the_large_cell": 0.57}, "below_conduction_band_in_HSE06_eV": 0.24}]}, "Si_i": {"stable_charges_in_HSE06": [2, 0, -1], "charge_transition_levels": [{"transition": "(+2/0)", "above_valence_band_eV": {"HSE06": 0.66, "r2SCAN": 0.44, "r2SCAN_in_the_large_cell": 0.44}, "below_conduction_band_in_HSE06_eV": 0.49}, {"transition": "(0/-1)", "above_valence_band_eV": {"HSE06": 1.1, "r2SCAN": 0.83, "r2SCAN_in_the_large_cell": 0.8}, "below_conduction_band_in_HSE06_eV": 0.04}], "levels_of_metastable_charges_between": [{"transition": "(+2/+1)", "above_valence_band_eV": {"HSE06": 0.69, "r2SCAN": 0.42, "r2SCAN_in_the_large_cell": 0.42}, "below_conduction_band_in_HSE06_eV": 0.45}, {"transition": "(+1/0)", "above_valence_band_eV": {"HSE06": 0.62, "r2SCAN": 0.46, "r2SCAN_in_the_large_cell": 0.45}, "below_conduction_band_in_HSE06_eV": 0.53}]}}, "states": [{"method": "HSE06, with r²SCAN's change to the finer mesh in its energy", "charge": 2, "stable_for_fermi_levels_eV": null, "net_spin_μB": 0, "structure": "One S lies between the sites, with 3 Si at 2.10 to 2.28 Å. Of the host's other atoms, these have drawn apart: Si–Si from 2.36 to 3.31 Å and Si–Si from 2.36 to 3.34 Å.", "energy_eV": {"HSE06": -900.208}, "of_which_Kumagai_Oba_correction_eV": 0.509}, {"method": "HSE06, with r²SCAN's change to the finer mesh in its energy", "charge": 0, "stable_for_fermi_levels_eV": [0.0, 1.14], "net_spin_μB": 0, "structure": "One S lies between the sites, with 3 Si at 2.10 to 2.72 Å. Of the host's other atoms, these have drawn apart: Si–Si from 2.36 to 3.68 Å.", "energy_eV": {"HSE06": -900.851}, "of_which_Kumagai_Oba_correction_eV": 0, "nearest_atoms": ["S 0.00 0.00 0.00", "Si -1.77 1.08 0.35", "Si 0.35 -1.07 -1.77", "Si 1.54 -2.24 -0.11", "Si -0.10 2.25 1.53", "Si 1.31 0.71 2.68", "Si 2.68 -0.70 1.31", "Si -2.89 -0.64 1.45"]}], "search": {"charges_tried": [-2, -1, 0, 1, 2, 3, 4], "r2SCAN_relaxations_in_the_small_cell": 438, "r2SCAN_relaxations_in_the_main_cell": 29, "HSE06_relaxations": 3}, "host_crystal": {"lattice": "relaxed in r²SCAN", "primitive_cell_Å": ["0.0000 2.7221 -2.7221", "-2.7221 -2.7221 0.0000", "0.0000 2.7221 2.7221"], "atoms_Å": ["Si -2.0415 0.6805 -2.0416", "Si -0.6805 2.0416 2.0416"], "static_permittivity_in_r2SCAN_xx_yy_zz": [11.7, 11.7, 11.7], "supercells": {"small": {"atoms": 64, "nearest_image_Å": 10.9}, "main": {"atoms": 216, "nearest_image_Å": 16.3, "matrix": [[-3, -6, -3], [-3, 0, 3], [-3, 0, -3]], "k_point": [0.23, -0.23, -0.25]}, "large": {"atoms": 512, "nearest_image_Å": 21.8}}}, "notes_on_the_results": {"notes_with_values_in_HSE06_unless_they_name_another_method": ["S_Si–Si_i(0) is simply an interstitial S, since the Si has taken the site back, so its binding is the gain from that exchange."]}, "run_times": ["search of many r²SCAN relaxations, four at a time, in the small cell, 12 runs (64 to 65 atoms): 595 to 1,497 s each on 16 vCPUs (AMD EPYC).", "r²SCAN relaxation, in the main cell, 30 runs: 70 to 773 s each on 8 vCPUs (AMD EPYC).", "HSE06 band edges, in the primitive cell (2 atoms): 7 s on 32 vCPUs (AMD EPYC).", "r²SCAN band edges, in the primitive cell, 2 runs (2 atoms): 6 to 14 s each on 32 vCPUs (AMD EPYC).", "HSE06 relaxation, in the main cell, 4 runs: 7 to 27 s each on one H100.", "r²SCAN single point, in the main cell on 2×2×2 k-points, 7 runs: 87 to 227 s each on 16 vCPUs (AMD EPYC).", "r²SCAN single point, in the main cell, 2 runs: 63 s each on 8 vCPUs (AMD EPYC).", "r²SCAN relaxation, in the large cell: 113 s on 32 vCPUs (AMD EPYC).", "r²SCAN relaxation, in the large cell, 2 runs: 10 s each on one H100."]}